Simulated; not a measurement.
{"formula": "SnO2", "crystal": "SnO2", "space_group": "P4_2/mnm", "property": "how much a point defect lowers the lattice thermal conductivity", "of": {"defect": "Co on Sn's site", "site": "2a (0, 0, 0)", "charge": 0, "unpaired_electrons": 1, "guest's_distance_from_that_site_in_r²SCAN_Å": 0.0, "masses_amu": {"Co": 58.9, "Sn": 118.7}, "1e20_per_cm3_as_percent_of_the_atoms": 0.12}, "series": ["Defects on Sn's site in SnO2, at a charge of 0, as scatterers of heat", "Co on Sn's site in SnO2, at each charge, as a scatterer of heat", "Co on Sn's site in different crystals, at a charge of 0, as a scatterer of heat"], "method": {"programs": "VASP 6.6.1 for the forces, phono3py 4.13 for three-phonon scattering and the Boltzmann equation, FourPhonon 1.3 for four-phonon scattering, and our own scripts for the sum over the three lowest branches, isotope scattering (by Tamura's formula), relaxations, force constants and T-matrix", "steps": ["The defect's spin and starting structure were taken from a separate search of ours in VASP, among several structures. By that search's energies in r²SCAN, set against HSE06's band edges, this is its stable charge for Fermi levels from 0.82 to 2.01 eV above the valence-band top, in a gap of 2.85 eV.", "It was relaxed in r²SCAN in supercells of 72 and 192 sites, and from r²SCAN's structure in HSE06 and in PBEsol in 72, each at that method's own lattice constants, with its spin held. Its distances and stretching constants are given for the large supercell in r²SCAN, and for the small one in the other two. ", "In each of those, force constants were calculated for the guest and its first neighbours, and for any far-moved or spin-bearing atoms and their neighbours, by moves of ±0.02 Å, with symmetry used for equivalent atoms. In r²SCAN's small supercell that was done for the nearest 9 atoms, out to about the second neighbours, and every method takes the outer ones' part from there. HSE06 and PBEsol take the change from the small supercell to the large one from r²SCAN. Further out, to about 9 Å, the change in the force constants comes from the defect's strain and the pure crystal's third-order constants.", "Each phonon's rate of scattering is the T-matrix's, which holds to all orders for one defect in an endless crystal (after Mingo and others, 2010). It's averaged over the defect's orientations, multiplied by the concentration, and added to the phonon's other rates. A rate that is given for a frequency is a weighted mean over the phonons within about 12% of it, each scaled to it as the fourth power (or within about 20% and as the square, for the pure crystal's). So near a sharp resonance it can be far from the rate at that very frequency. Mass and bonds interfere, so their separate parts don't add up to the whole. A resonance here is a frequency at which one scattering channel's phase shift rises through an odd multiple of π/2, where that channel scatters as strongly as it can. It may be sharp or very broad, and is counted only if the shift goes on by at least 0.1π before it falls back. The shifts are found with the crystal's spectrum smoothed over about 0.2% of its highest frequency, so a resonance that needs a sharper feature of that spectrum, such as a flat band's edge, isn't counted. In 200 tests on coarser grids of frequencies and wavevectors, 96% gave the same result within 3%. In the others the lowest resonance moved by up to 60%, or was found on only one grid.", "The pure crystal was relaxed in each method, at 0 K and with no thermal expansion. HSE06's was relaxed in r²SCAN with the hybrid's change in the forces and stress added, as found in a supercell of 72 atoms.", "Its harmonic force constants come from moving each atom by ±0.02 Å, in r²SCAN in a supercell of 192 atoms. HSE06's and PBEsol's are those, plus the method's own difference from r²SCAN in 72 atoms. Each supercell has one k-point, away from Γ, and a cutoff of 420 eV. The dipoles' long-range part has VASP's Born charges in PBEsol, and the electronic permittivity in r²SCAN from our DFT code. It's multiplied by 1.06 in HSE06 and 0.89 in PBEsol, as fitted to their distant force constants.", "Its third- and fourth-order constants were fitted to the forces in small, randomly shaken supercells, in r²SCAN and in PBEsol. HSE06 has no fit of its own. It takes r²SCAN's, with the third order multiplied by 1.00, the ratio of the two methods' cubic forces in one shaken supercell.", "The conductivity is the lattice's alone, with three-phonon, four-phonon and natural isotope scattering, and is a mean over directions unless one is named. Relaxation times were summed over a mesh of 7,225 wavevectors, except in the three lowest branches, which our own script summed over 6,000 distinct ones that crowd towards Γ. There the three- and four-phonon rates are interpolated, with the three-phonon ones near Γ calculated on meshes two and four times as fine. For longer waves than were calculated, both are taken to fall as the square of the frequency. What the full solution of the Boltzmann equation adds to the relaxation times' result was taken from a mesh of 1,053 wavevectors, and the tunnelling between branches was added."], "known_error": "This method missed our pass mark against measurements at 300 K. For 11 impurities that give few free carriers, r²SCAN's added thermal resistivity is typically off by a factor of 1.6, either way, where the mark was 1.5. The worst three are off by 2.5 to 3, and the conductivity itself typically by 22%. Of 21 pairs of their samples that differ clearly, 15 are in the right order. A twelfth impurity gave no result. No oxide is in that check. The change in the force constants is cut off beyond the nearest atoms, in every method alike. Against r²SCAN's own forces for a frozen sound wave, on ten dopants, that put the bonds' part of the scattering off by about 10% in the middle of the acoustic band, and by a typical factor of 1.5 (2.7 at worst) at the lowest frequencies tested, either way. Against published calculations of 12 defects, r²SCAN's added resistivity is within 40% for nine. For three shallow dopants it's about two to four times smaller than theirs, which we haven't explained."}, "results": {"r²SCAN": {"mean_conductivity_at_300_K_W_per_m_K": {"pure": 47.4, "1e17 per cm³": 47.4, "1e18 per cm³": 47.3, "1e19 per cm³": 46.3, "1e20 per cm³": 39.6, "1e21 per cm³": 22.7}, "defects_per_cm3_that_lower_it_by": {"a tenth": 5.3e+19, "half": 8.8e+20}, "with_1e20_defects_per_cm3": {"fall_at_300_K_percent": 16, "added_thermal_resistivity_at_300_K_m_K_per_kW": 4.1, "conductivity_at_300_K_with_part_of_the_scattering_W_per_m_K": {"the change of mass alone": 43.2, "the change of the bonds alone": 41.2}, "other_conductivities_W_per_m_K": {"across c, at 300 K": {"pure": 41.5, "with_defects": 35.5}, "along c, at 300 K": {"pure": 59.2, "with_defects": 48.0}, "at 200 K": {"pure": 80.8, "with_defects": 61.7}, "at 400 K": {"pure": 33.2, "with_defects": 29.1}, "at 600 K": {"pure": 20.8, "with_defects": 19.1}, "with boundaries that limit free paths to 20 nm, at 300 K": {"pure": 12.1, "with_defects": 10.6}, "with boundaries that limit free paths to 100 nm, at 300 K": {"pure": 23.9, "with_defects": 19.6}, "with boundaries that limit free paths to 1000 nm, at 300 K": {"pure": 37.8, "with_defects": 30.7}}, "below_which_half_of_the_heat_is_carried_by_relaxation_times_at_300_K": {"frequency_THz": {"pure": 3.1}, "free_path_nm": {"pure": 80}}, "mean_scattering_rates_of_phonons_at_300_K_per_ns": {"1.5 THz": {"by_the_defects": 0.49, "by_their_mass_alone": 0.19, "by_their_bonds_alone": 0.25, "in_the_pure_crystal": 15}, "2 THz": {"by_the_defects": 1.6, "by_their_mass_alone": 0.66, "by_their_bonds_alone": 0.88, "in_the_pure_crystal": 26}, "3 THz": {"by_the_defects": 20, "by_their_mass_alone": 4.2, "by_their_bonds_alone": 16, "in_the_pure_crystal": 52}, "4 THz": {"by_the_defects": 48, "by_their_mass_alone": 21, "by_their_bonds_alone": 47, "in_the_pure_crystal": 90}, "6 THz": {"by_the_defects": 79, "by_their_mass_alone": 40, "by_their_bonds_alone": 49, "in_the_pure_crystal": 170}, "8 THz": {"by_the_defects": 87, "by_their_mass_alone": 34, "by_their_bonds_alone": 84, "in_the_pure_crystal": 230}}}, "lowest_resonance": {"frequency_THz": 4.5}, "the_guest's_neighbours": [{"to": "2 O", "distance_Å": 1.92, "stretching_constant_eV_per_Å2": 2.7}, {"to": "4 O", "distance_Å": 1.93, "stretching_constant_eV_per_Å2": 4.4}], "Sn's_neighbours_in_the_pure_crystal": [{"to": "6 O", "distance_Å": 2.07, "stretching_constant_eV_per_Å2": 7.8}], "principal_stiffnesses_against_moving_that_atom_alone_eV_per_Å2": {"Co": [19.9, 22.9, 30.7], "Sn in the pure crystal": [20.3, 25.1, 33.6]}}, "HSE06": {"mean_conductivity_at_300_K_W_per_m_K": {"pure": 47.9, "1e17 per cm³": 47.9, "1e18 per cm³": 47.8, "1e19 per cm³": 46.9, "1e20 per cm³": 40.3, "1e21 per cm³": 23.2}, "defects_per_cm3_that_lower_it_by": {"a tenth": 5.5e+19, "half": 9e+20}, "with_1e20_defects_per_cm3": {"fall_at_300_K_percent": 16, "added_thermal_resistivity_at_300_K_m_K_per_kW": 4.0, "conductivity_at_300_K_with_part_of_the_scattering_W_per_m_K": {"the change of mass alone": 43.8, "the change of the bonds alone": 41.9}, "other_conductivities_W_per_m_K": {"across c, at 300 K": {"pure": 41.7, "with_defects": 35.8}, "along c, at 300 K": {"pure": 60.4, "with_defects": 49.2}, "at 200 K": {"pure": 82.1, "with_defects": 63.0}, "at 400 K": {"pure": 33.6, "with_defects": 29.6}, "at 600 K": {"pure": 21.0, "with_defects": 19.4}, "with boundaries that limit free paths to 20 nm, at 300 K": {"pure": 12.4, "with_defects": 10.8}, "with boundaries that limit free paths to 100 nm, at 300 K": {"pure": 24.1, "with_defects": 19.9}, "with boundaries that limit free paths to 1000 nm, at 300 K": {"pure": 38.1, "with_defects": 31.2}}, "below_which_half_of_the_heat_is_carried_by_relaxation_times_at_300_K": {"frequency_THz": {"pure": 3.1}, "free_path_nm": {"pure": 83}}, "mean_scattering_rates_of_phonons_at_300_K_per_ns": {"1.5 THz": {"by_the_defects": 0.48, "by_their_mass_alone": 0.19, "by_their_bonds_alone": 0.24, "in_the_pure_crystal": 14}, "2 THz": {"by_the_defects": 1.6, "by_their_mass_alone": 0.65, "by_their_bonds_alone": 0.86, "in_the_pure_crystal": 25}, "3 THz": {"by_the_defects": 15, "by_their_mass_alone": 4.1, "by_their_bonds_alone": 11, "in_the_pure_crystal": 51}, "4 THz": {"by_the_defects": 48, "by_their_mass_alone": 20, "by_their_bonds_alone": 47, "in_the_pure_crystal": 90}, "6 THz": {"by_the_defects": 79, "by_their_mass_alone": 40, "by_their_bonds_alone": 50, "in_the_pure_crystal": 170}, "8 THz": {"by_the_defects": 82, "by_their_mass_alone": 29, "by_their_bonds_alone": 80, "in_the_pure_crystal": 220}}}, "lowest_resonance": {"frequency_THz": 4.5}, "the_guest's_neighbours": [{"to": "2 O", "distance_Å": 1.91, "stretching_constant_eV_per_Å2": 2.5}, {"to": "4 O", "distance_Å": 1.93, "stretching_constant_eV_per_Å2": 4.1}], "Sn's_neighbours_in_the_pure_crystal": [{"to": "6 O", "distance_Å": 2.06, "stretching_constant_eV_per_Å2": 7.6}], "principal_stiffnesses_against_moving_that_atom_alone_eV_per_Å2": {"Co": [20.2, 24.2, 32.3], "Sn in the pure crystal": [20.4, 24.5, 33.9]}}, "PBEsol": {"mean_conductivity_at_300_K_W_per_m_K": {"pure": 38.6, "1e17 per cm³": 38.6, "1e18 per cm³": 38.5, "1e19 per cm³": 37.7, "1e20 per cm³": 32.0, "1e21 per cm³": 18.3}, "defects_per_cm3_that_lower_it_by": {"a tenth": 4.9e+19, "half": 8.4e+20}, "with_1e20_defects_per_cm3": {"fall_at_300_K_percent": 17, "added_thermal_resistivity_at_300_K_m_K_per_kW": 5.4, "conductivity_at_300_K_with_part_of_the_scattering_W_per_m_K": {"the change of mass alone": 35.5, "the change of the bonds alone": 33.0}, "other_conductivities_W_per_m_K": {"across c, at 300 K": {"pure": 33.7, "with_defects": 28.7}, "along c, at 300 K": {"pure": 48.3, "with_defects": 38.6}, "at 200 K": {"pure": 65.4, "with_defects": 49.2}, "at 400 K": {"pure": 27.1, "with_defects": 23.6}, "at 600 K": {"pure": 16.9, "with_defects": 15.5}, "with boundaries that limit free paths to 20 nm, at 300 K": {"pure": 10.9, "with_defects": 9.44}, "with boundaries that limit free paths to 100 nm, at 300 K": {"pure": 20.7, "with_defects": 16.8}, "with boundaries that limit free paths to 1000 nm, at 300 K": {"pure": 31.4, "with_defects": 25.3}}, "below_which_half_of_the_heat_is_carried_by_relaxation_times_at_300_K": {"frequency_THz": {"pure": 3.0}, "free_path_nm": {"pure": 68}}, "mean_scattering_rates_of_phonons_at_300_K_per_ns": {"1.5 THz": {"by_the_defects": 0.67, "by_their_mass_alone": 0.23, "by_their_bonds_alone": 0.38, "in_the_pure_crystal": 19}, "2 THz": {"by_the_defects": 2.4, "by_their_mass_alone": 0.82, "by_their_bonds_alone": 1.4, "in_the_pure_crystal": 33}, "3 THz": {"by_the_defects": 43, "by_their_mass_alone": 6.5, "by_their_bonds_alone": 40, "in_the_pure_crystal": 65}, "4 THz": {"by_the_defects": 46, "by_their_mass_alone": 26, "by_their_bonds_alone": 47, "in_the_pure_crystal": 110}, "6 THz": {"by_the_defects": 77, "by_their_mass_alone": 28, "by_their_bonds_alone": 54, "in_the_pure_crystal": 170}, "8 THz": {"by_the_defects": 100, "by_their_mass_alone": 51, "by_their_bonds_alone": 84, "in_the_pure_crystal": 310}}}, "lowest_resonance": {"frequency_THz": 4.2}, "the_guest's_neighbours": [{"to": "2 O", "distance_Å": 1.91, "stretching_constant_eV_per_Å2": 2.7}, {"to": "4 O", "distance_Å": 1.93, "stretching_constant_eV_per_Å2": 4.0}], "Sn's_neighbours_in_the_pure_crystal": [{"to": "6 O", "distance_Å": 2.07, "stretching_constant_eV_per_Å2": 7.3}], "principal_stiffnesses_against_moving_that_atom_alone_eV_per_Å2": {"Co": [19.0, 23.0, 30.0], "Sn in the pure crystal": [18.6, 22.7, 31.2]}}}, "agreement": "At 300 K, 1e20 of these defects per cm³ lower the mean conductivity by 16% in r²SCAN, 16% in HSE06 and 17% in PBEsol. So the methods roughly agree on the added resistivity, whose largest value is 1.35 times the smallest. Beside that of the Sn that it replaces, the guest's mean stiffness is 7% lower in r²SCAN, 3% lower in HSE06 and 1% lower in PBEsol. In every method the change of the bonds alone scatters more than that of mass. The lowest resonance is at 4.5 THz in r²SCAN, 4.5 THz in HSE06 and 4.2 THz in PBEsol.", "structure": {"host": {"cell_in_Å": {"r²SCAN": {"a": 4.765, "c": 3.207}, "HSE06": {"a": 4.756, "c": 3.194}, "PBEsol": {"a": 4.772, "c": 3.216}}, "sites_in_r²SCAN": [["Sn", "2a", 0.0, 0.0, 0.0], ["O", "4f", 0.3058, 0.3058, 0.0]], "starting_structure": "a measured one from the Crystallography Open Database"}, "the_guest's_place_in_r²SCAN_as_fractions_of_the_cell": [0.0, 0.0, 0.0], "nearby_atoms_in_r²SCAN_in_Å_from_the_guest_with_x_along_a_and_y_in_the_plane_of_a_and_b": [["Co", 0.0, 0.0, 0.0], ["O", 1.36, 1.36, 0.0], ["O", -1.36, -1.36, 0.0], ["O", 0.88, -0.88, 1.48], ["O", -0.88, 0.88, 1.48], ["O", 0.88, -0.88, -1.48], ["O", -0.88, 0.88, -1.48], ["Sn", 0.0, 0.0, 3.14], ["Sn", 0.0, 0.0, -3.14]]}, "notes": {"on all the methods": ["These values are for this defect alone, spread at random, with no clusters or precipitates. The higher concentrations may be far more than the crystal can dissolve.", "Scattering by the defect's spin, or by its hopping between equivalent distortions, is left out.", "Spin–orbit coupling is left out.", "In r²SCAN, the added resistivity at 1e20 per cm³ changes by 1.9% without the finest mesh of wavevectors, by relaxation times, and by 10% if the second neighbours' own force constants come from the strain alone.", "The pure crystal's own force constants and scattering rates were calculated once beforehand, in 563 core-hours, which the runs below leave out."], "on PBEsol": ["Its highest filled level lies only 0.28 eV below the lowest empty one of that spin. The force constants are sensitive to that gap, and phonons may also scatter by exciting the electrons, which is left out."]}, "run_times": ["r²SCAN relaxation in VASP (72 atoms): 1,191 s on 16 vCPUs (Intel Xeon).", "r²SCAN force constants in VASP, 4 runs (72 atoms): 1,121 to 1,666 s each on 16 vCPUs (AMD EPYC, Intel Xeon).", "the change in the force constants, and the supercell's stability, 4 runs: 1 to 2 s each on 4 vCPUs (AMD EPYC, Intel Xeon).", "r²SCAN relaxation in VASP (192 atoms): 4,800 s on 32 vCPUs (Intel Xeon).", "r²SCAN force constants in VASP, 3 runs (192 atoms): 10,564 to 13,050 s each on 32 vCPUs (AMD EPYC).", "the T-matrix, and the Boltzmann equation in phono3py, 3 runs: 203 to 303 s each on 16 vCPUs (AMD EPYC, Intel Xeon).", "the scattering's phase shifts, for any resonances, 3 runs: 80 to 92 s each on 16 vCPUs (AMD EPYC).", "HSE06 relaxation in VASP (72 atoms): 2,037 s on 32 vCPUs (AMD EPYC).", "HSE06 single point, with the orbitals' phases, in VASP (72 atoms): 900 s on 32 vCPUs (Intel Xeon).", "HSE06 force constants in VASP, 3 runs (72 atoms): 2,643 to 6,611 s each on 32 vCPUs (AMD EPYC, Intel Xeon).", "PBEsol relaxation in VASP (72 atoms): 502 s on 16 vCPUs (Intel Xeon).", "PBEsol force constants in VASP (72 atoms): 1,757 s on 16 vCPUs (AMD EPYC)."]}